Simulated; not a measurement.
{"formula": "TeO2", "space_group": "P2_12_12_1", "property": "point defect", "of": {"defect": "Nb on Te's site"}, "method": {"name": "DD-RSH-CAM supercell at one k-point, with the atoms held where r²SCAN left them after a search in PBEsol, and corrected for its size", "program": "VASP 6.6.1, with our DFT code for the band gap and the permittivities, and pydefect 0.10.1 for the correction", "known_error": "Seventeen donors' levels were 0.19 eV from measured ones on average, but the six deeper than 0.1 eV were 0.4 off and the worst 1.7."}, "notes": ["Charges from +1 to −3 were calculated, in a supercell of 48 atoms whose images lie 9.8 Å apart. There, at one mean-value k-point, away from Γ, VASP relaxed 18 defect structures with PBEsol, and then, with r²SCAN, the best at each charge that the defect held. A relaxation stops, often at its first step in the second functional, once it is predicted to gain under 4 meV more in the first or 8 meV in the second, and that gain is counted. One that runs out of steps may have up to 50 meV left. The size correction (after Kumagai and Oba) uses a static permittivity of 11 to 22 by axis.", "Only the nearest neighbours are listed, so longer bonds may be left out.", "In our tests on nine oxides of Zn, Cd or main-group metals, DD-RSH-CAM's gap was always wider than the measured one, by 0.7 eV on average. So this gap may be too wide, and levels may lie nearer one edge or both than is given.", "The remaining notes are on the crystal's structure and ground state.", "The gap in r²SCAN is typically 20 to 30% too narrow, by our tests.", "With spin–orbit coupling a gap in r²SCAN is usually too narrow, so it needn't be nearer the real one than the gap without."], "caution": "Some of these results are doubtful; see the notes after them.", "values": {"host_band_gap_eV": 5.17, "stable_charges": null, "transition_levels": [{"charges": "+1/-1", "above_valence_band_eV": 3.13, "below_conduction_band_eV": 2.04}, {"charges": "-1/-3", "above_valence_band_eV": null, "below_conduction_band_eV": null}]}, "structure": {"cell": {"a": 4.433, "b": 4.882, "c": 8.785}, "sites": [["Te", "4a", 0.1184, 0.0321, 0.3975], ["O", "4a", 0.1712, 0.2464, 0.2246], ["O", "4a", 0.2252, 0.3572, 0.5397]], "relaxed_in": "r²SCAN", "starting_structure": "a measured one from the Crystallography Open Database"}, "ground_state": {"method": "r²SCAN", "program": "our DFT code", "energy_above_hull_meV_per_atom": 0, "magnetic_order": "none"}, "notes_on_the_results": {"notes": ["VASP then ran DD-RSH-CAM on five of the defect's structures and on the perfect cell, with the atoms held. Those are the states that were stable in r²SCAN or might become so, and the hybrid hasn't tested any other charge. The valence-band top is the perfect cell's highest level, moved by r²SCAN's step from its k-point to the true top, and the gap of 5.2 eV is DD-RSH-CAM's by our DFT code. These values leave out spin–orbit coupling, which narrows the ground state's gap by 0.13 eV. DD-RSH-CAM's share of exact exchange falls from 100% at short range to 22% at long range, which is the inverse of the crystal's electronic permittivity, and is half way between at 0.4 Å.", "The study in r²SCAN has these doubts. At a charge of −3, but for the move of the conduction-band bottom to HSE06's, electrons are bound hardly more deeply than in the perfect crystal, if at all, and may lie on the host. So that charge isn't counted. Whether a charge more negative than −1 is stable isn't known, since that turns on an energy that this method can't give. The hybrid ran only on its structures, so a level beside a charge of −3 isn't settled here either.", "As the Fermi level rises through the gap, the defect's charge seems to go from +1 to −1, then −3. (+1/−1) lies 3.13 eV above the valence-band top and 2.04 eV below the conduction-band bottom. It takes more than one electron at once (negative U), and there the charge 0 lies 0.35 eV higher. (−1/−3) isn't settled, and came out 4.11 eV above the valence-band top and 1.07 eV below the conduction-band bottom. It takes more than one electron at once (negative U), and there the charge −2 lies 0.33 eV higher.", "Counting from the valence-band top, the study from r²SCAN's energies, in HSE06's gap of 4.2 eV, has (+1/−1) at 2.49 eV; (−1/−3) at 3.38 eV. That puts (+1/−1) 1.76 eV and (−1/−3) 0.86 eV below HSE06's conduction-band bottom. Not all of that study's levels are settled.", "At a charge of +1, it has 4 O at 1.80 to 2.03 Å, where Te had 4 O at 1.86 to 2.18 Å, and lies 0.3 Å off the site, and one O atom has moved 0.9 Å off its site. At a charge of −1, it has 5 O at 1.82 to 2.07 Å, where Te had 4 O at 1.86 to 2.18 Å, and lies 0.3 Å off the site, and one O atom has moved 2.4 Å off its site. At a charge of −3, it has 5 O at 1.84 to 2.13 Å, where Te had 4 O at 1.86 to 2.18 Å, and one O atom has moved 2.7 Å off its site.", "At a charge of 0, DD-RSH-CAM leaves a force of 1.9 eV/Å, net of any in the perfect cell, on an atom of a localised state that misses being stable by 0.35 eV, so that state might gain up to some tenths of an eV by relaxing.", "At a charge of +1 and −3 at least one starting structure didn't settle, or rearranged the whole cell, and is left out. Where Nb has a partly filled d or f shell, its levels are less sure, since its structures and spins are r²SCAN's, and a hybrid too can misplace such a shell."]}, "run_times": {"this_property": ["Our DFT code, r²SCAN DFPT permittivity and Born charges with their ground state (12 atoms, 48 k-points, further k-points of its own for the field's response): 16 s on 16 vCPUs (AMD EPYC).", "Our DFT code, RPA@r²SCAN dielectric matrix at one q-point with its ground state (12 atoms, 4 k-points, 793 empty bands, 150 eV screening cutoff): 25 s on 16 vCPUs (AMD EPYC).", "Our DFT code, DD-RSH-CAM single point (12 atoms, 32 k-points): 30 s on 16 vCPUs (AMD EPYC).", "Our DFT code, DD-RSH-CAM's screened stand-in single point with band energies (12 atoms, 32 k-points, bands at 4 k-points): 52 s on 16 vCPUs (AMD EPYC).", "Our DFT code, r²SCAN single point (12 atoms, 48 k-points): 8 s on 4 vCPUs (AMD EPYC).", "Our DFT code, HSE06 single point with band energies (12 atoms, 32 k-points, bands at 4 k-points): 43 s on 16 vCPUs (AMD EPYC).", "Our DFT code, r²SCAN single point with band energies (12 atoms, 108 k-points, bands at 4 k-points): 9 s on 4 vCPUs (AMD EPYC).", "Our DFT code, r²SCAN DFPT Γ-point phonons, permittivity and Born charges with their ground state (12 atoms, 48 k-points, further k-points of its own for the field's response): 21 s on 16 vCPUs (AMD EPYC).", "pydefect, finite-size charge corrections, 23 runs: 2 to 3 s each on 4 vCPUs, summing to 52 s.", "Its runs, timed or not, include those on the perfect crystal, and the semilocal search for the defect's structures."]}}